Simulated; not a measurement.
{"formula": "BaCoGe", "space_group": "P4/nmm", "property": "magnetocrystalline anisotropy and orbital moments", "method": {"name": "r²SCAN with spin–orbit coupling, in the projected form, by second variation, summed by tetrahedra", "program": "dft", "known_error": "On 20 ferromagnetic metals in our tests, given their measured structures and orders, it had the measured easy direction for 16 and the anisotropy constant within a factor of two for 10, but another order can reverse its sign. r²SCAN has no unique form for spins that can tilt. On 60 random magnets with small cells, in the DFT code but with smearing, older PAW data and coarser k-meshes, the spin–orbit part in its multicollinear form, which we trust less, differed from the projected form's by a median of 21%, and had the other sign for 6. In the projected form, second variation came within 10% of self-consistent runs for 56 of the 58 of those that had both."}, "notes": ["In the calculated order, spins are opposed in half of the Co–Co pairs at 2.91 Å and in all at 4.11 Å. The real crystal's pattern can be another.", "The anisotropy is for 0 K, and includes the dipolar energy. We haven't tested the orbital moments against measurements.", "The remaining notes are on the crystal's structure and ground state.", "r²SCAN puts the magnetic metals Cr, Fe and Co too low in energy beside many of their compounds, so one that has been made can seem unstable, most of all where that element is among its competing phases.", "r²SCAN+rVV10 can give a metal moments that are too large, or that the real one lacks, and can choose the wrong order."], "caution": "The crystal's structure or ground state is in some doubt; see the notes after the results.", "structure": {"origin_choice": 2, "cell": {"a": 4.112, "c": 9.851}, "sites": [["Ba", "2c", 0.25, 0.25, 0.2864], ["Co", "2a", 0.75, 0.25, 0], ["Ge", "2c", 0.25, 0.25, 0.8803]], "relaxed_in": "r²SCAN+rVV10", "starting_structure": "a calculated one from the Alexandria database"}, "values": {"anisotropy_constant_MJ_per_m3": 0.23, "anisotropy_energy_meV_per_magnetic_atom": 0.12, "easy_axis": "[1 −1 0]", "hard_axis": "c", "direction_is_clear_of_the_k_point_error": true, "orbital_moments_μB": {"spins along [1 −1 0]": {"Co": 0.085}, "spins along [110]": {"Co": 0.077}}}, "ground_state": {"method": "r²SCAN+rVV10", "program": "dft", "energy_above_hull_meV_per_atom": 137, "magnetic_order": "antiferromagnetic"}, "notes_on_the_results": {"notes": ["Spin–orbit coupling is added to the collinear state by second variation. In r²SCAN the spin moments within atomic spheres are Co ±1.45 μB.", "The easiest direction is [1 −1 0]. Spins along [110] cost 0.117 meV per magnetic atom more, and along c, the hardest, 0.137. The barrier between the first two is K = 0.226 MJ/m³, to within about 0.015 from the k-points and how they are summed. The order has less symmetry than the crystal, and these directions are for one of its domains.", "In meV per magnetic atom, the energy along [110] less that along [1 −1 0] is made of +0.111 from spin–orbit coupling in second variation with smearing, −0.016 from removing the smearing and +0.022 from the dipolar fields between the atoms (without a sample's shape). Half the change in each element's spin–orbit energy is Ba −0.065, Co +0.104, Ge +0.073. That splits what two elements cause together equally between them, and would add up to the first part if second order were exact.", "Orbital moments are means over a site's atoms, projected on orthogonalised (Löwdin) atomic orbitals, in second variation, and positive where parallel to the atom's spin.", "The dipolar part is summed over the spin density of the run without spin–orbit coupling. It leaves out each atom's field on itself, taking an atom to be all the points that lie nearest to it. With touching spheres as the atoms, it would be +0.020 meV per magnetic atom, in place of +0.022.", "In its projected form, r²SCAN sees the spin density only along the direction that is being tested, so a tilt of the spins away from that direction has no exchange field.", "The finest k-mesh has 1,024 points. The directions' energies are summed on it by tetrahedra, which have no smearing but converge more slowly with the k-mesh. The density, the spin and orbital moments and the elements' shares have a Gaussian smearing of 0.1 eV. The PAW data and the cutoff, of 561 eV, are the defaults of the DFT code.", "The remaining notes are on the crystal's structure and ground state.", "In its magnetic order, a distortion strains the crystal by up to 1.1%, which is averaged out in the structure that is given."]}, "run_times": {"this_property": ["r²SCAN single point (12 atoms, 128 k-points, spin-polarised): 37 s on 8 vCPUs (Intel Xeon).", "NumPy and SciPy, dipolar sum over the spin density: 4 s on 8 vCPUs (Intel Xeon).", "r²SCAN single point with force-theorem magnetic anisotropy, continued from the converged state, 2 runs (12 atoms, 128 k-points, spin-polarised): 71 s and 4.3 min (1,024-point k-mesh for the non-self-consistent bands) on 8 vCPUs (Intel Xeon).", "Together these used 50 vCPU-minutes."]}}